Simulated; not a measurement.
{"formula": "FeAl3Si2", "space_group": "I4cm", "property": "Bader charges", "method": {"name": "r²SCAN, with Bader's analysis of the density", "program": "our DFT code", "known_error": "In our tests on over 100 crystals, our DFT code's and VASP's mean charges of an element differed by 0.01 e in the median, and by about 0.3 e at most, in perchlorates, where our DFT code's match a calculation with all the electrons."}, "notes": ["Sites are numbered by element in the order of the structure's list, and are given only where an element's atoms differ by 0.05 e or more.", "A Bader charge is not an oxidation state: in a salt it's usually smaller, and in an alloy it also counts how the atoms share the space.", "Our own script averages the atoms' charges, and gives any maximum of the density on a bond between two like atoms of a non-metal or metalloid to those atoms.", "Electrons between the atoms, as in an electride, count as an atom's unless the density has a maximum there.", "The remaining notes are on the crystal's structure and ground state.", "r²SCAN puts the magnetic metals Cr, Fe and Co too low in energy beside many of their compounds, so one that has been made can seem unstable, most of all where that element is among its competing phases."], "caution": "The crystal's structure or ground state is in some doubt; see the notes after the results.", "structure": {"cell": {"a": 6.017, "c": 9.469}, "sites": [["Fe", "4a", 0, 0, 0], ["Al", "4a", 0, 0, 0.2431], ["Al", "8c", 0.1622, 0.6622, 0.3911], ["Si", "8c", 0.1463, 0.6463, 0.0992]], "relaxed_in": "r²SCAN", "starting_structure": "a calculated one from the Alexandria database"}, "values": {"mean_charges_e": {"Fe": -2.88, "Al": 1.57, "Si": -0.92}, "charges_of_unlike_sites_e": {"Al1": 1.77, "Al2": 1.48}, "mean_basin_volumes_Å3": {"Fe": 22.0, "Al": 8.2, "Si": 19.5}}, "ground_state": {"method": "r²SCAN", "program": "our DFT code", "energy_above_hull_meV_per_atom": 38, "magnetic_order": "none"}, "notes_on_the_results": {"notes": ["The remaining notes are on the crystal's structure and ground state.", "Another structure of this formula, one from the Materials Project in space group Pbcn, lies 22 meV per atom below the crystal."]}, "run_times": {"this_property": ["Our DFT code, r²SCAN single point with Bader charges (12 atoms, 8×8×8 k-mesh): 88 s on 4 vCPUs (AMD EPYC)."]}}